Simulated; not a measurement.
{"formula": "Y3PO3", "space_group": "C2/m", "property": "barrier to an ion's migration", "of": {"ion": "O", "charge": -2, "mechanism": "vacancy", "path": "the easiest"}, "method": {"name": "r²SCAN in a supercell, on paths from nudged elastic bands in the learned potential PET-MAD", "program": "The DFT code, with UPET 0.3.1 and ASE 3.30 for the paths", "known_error": "For doubly charged ions in crystals without moments we have compared only four barriers with measurements, which plain r²SCAN missed by 0.1 to 0.3 eV, three of them too low."}, "notes": ["The remaining notes are on the crystal's structure and ground state.", "The gap in r²SCAN is typically 20 to 30% too narrow, by our tests."], "structure": {"cell": {"a": 12.798, "b": 3.699, "c": 11.544, "beta": 118.67}, "sites": [["Y", "4i", 0.1129, 0, 0.4425], ["Y", "4i", 0.1256, 0, 0.8896], ["Y", "4i", 0.3299, 0, 0.785], ["P", "4i", 0.3815, 0, 0.316], ["O", "4i", 0.0675, 0, 0.201], ["O", "4i", 0.3104, 0, 0.5883], ["O", "4i", 0.3357, 0, 0.9853]], "relaxed_in": "r²SCAN", "starting_structure": "a guess, made by putting other elements into a known structure and scaling its cell"}, "values": {"barrier_eV": null}, "ground_state": {"method": "r²SCAN", "program": "dft", "energy_above_hull_meV_per_atom": 99, "magnetic_order": "none"}, "notes_on_the_results": {"notes": ["No barrier is given, since with the charge of O as a simple ion, the vacancy's supercell has an empty level that is no higher than the top of the crystal's valence band, so the vacancy wouldn't keep that charge in r²SCAN.", "The search ran in the learned potential PET-MAD, in a supercell of 70 atoms that repeats every 11.2 Å, with the crystal's lattice held. The vacancy is made by removing O²⁻, against a uniform background charge.", "As the potential relaxes it in this supercell, without DFT, the vacancy is lowest at O2. It is 0.51 eV higher at O1 and 0.68 eV higher at O3. In r²SCAN, O2 is the lowest, and O1 is 1.20 eV higher and O3 is 1.51 eV higher.", "Energies are counted from the vacancy's lowest form, and the potential's values, in the same supercell, are in brackets. Those values and all of the potential's other figures below come from structures that the potential relaxed and DFT didn't. The vacancy's hop calculated in r²SCAN is one from O2 to O2, of 2.64 Å, with its saddle at 0.76 eV (0.89).", "The potential's own energies, on structures that it relaxed and DFT didn't, give 0.89 eV in this supercell. Taken as they stand, DFT's give a path along b at 0.76 eV. That figure fails a check, so it may be far off, and doesn't count as a value.", "In the supercell the potential has 0.89 eV for the saddle that limits its own easiest path, and on the same structures, with no atom moved, a second potential, PET-OMat, has 0.75 eV."]}, "run_times": {"this_property": ["The learned potential PET-MAD, relaxations and nudged elastic bands for a vacancy's hops, then single points of the smaller cell in PET-OMat (69 atoms, at least 9 paths, minima and saddles relaxed again with 279 atoms): 10 min on 16 vCPUs (Intel Xeon).", "The learned potential PET-MAD, finite-difference Hessian to precondition DFT's steps, 4 runs (69 atoms): 47 to 61 s each on 4 vCPUs (AMD EPYC), summing to 3.7 min.", "r²SCAN single point, 11 runs (69 atoms, 1 k-point, charged cell): 17 to 43 s each on 4 vCPUs (Intel Xeon), summing to 4.8 min.", "Together these used 3.3 vCPU-hours."]}}